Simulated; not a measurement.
{"formula": "TbBi2O4Br", "space_group": "P4/mmm", "property": "point defect", "of": {"defect": "Fe on Tb's site"}, "method": {"name": "DD-RSH-CAM supercell at one k-point, with the atoms held where r²SCAN left them after a search in PBEsol, and corrected for its size", "program": "VASP 6.6.1, with our DFT code for the band gap and the permittivities, and pydefect 0.10.1 for the correction", "known_error": "Only four levels of V to Ni in semiconductors were checked, which were 0.5 eV from measured ones on average and up to 1.2."}, "notes": ["Charges from +1 to −3 were calculated, in a supercell of 64 atoms whose images lie 11.0 Å apart. There, at one mean-value k-point, away from Γ, VASP relaxed 28 defect structures with PBEsol, and then, with r²SCAN, the best at each charge that the defect held. A relaxation stops, often at its first step in the second functional, once it is predicted to gain under 4 meV more in the first or 8 meV in the second, and that gain is counted. One that runs out of steps may have up to 50 meV left. The size correction (after Kumagai and Oba) uses a static permittivity of 16 to 28 by axis.", "Only the nearest neighbours are listed, so longer bonds may be left out.", "In our tests on nine oxides of Zn, Cd or main-group metals, DD-RSH-CAM's gap was always wider than the measured one, by 0.7 eV on average. So this gap may be too wide, and levels may lie nearer one edge or both than is given.", "The remaining notes are on the crystal's structure and ground state.", "Tb is calculated as trivalent, with its 4f electrons held in the core, so their moment and levels are left out. Its PAW file is pslibrary's, regenerated with an added f projector that was set by agreement with VASP.", "Tb's filled 4f level can really lie above the anions' bands, and narrow the gap greatly.", "The gap in r²SCAN is typically 20 to 30% too narrow, by our tests.", "With spin–orbit coupling a gap in r²SCAN is usually too narrow, so it needn't be nearer the real one than the gap without.", "The ground state's values with spin–orbit coupling are our DFT code's without it, plus the changes that VASP finds in r²SCAN, since our DFT code can't add it with our PAW files that hold 4f electrons in the core."], "caution": "The crystal's structure or ground state is in some doubt; see the notes after the results.", "values": {"host_band_gap_eV": 2.84, "stable_charges": [0, -1], "transition_levels": [{"charges": "0/-1", "above_valence_band_eV": 2.37, "below_conduction_band_eV": 0.47}]}, "structure": {"cell": {"a": 3.886, "c": 9.265}, "sites": [["Tb", "1a", 0, 0, 0], ["Bi", "2h", 0.5, 0.5, 0.2683], ["O", "4i", 0, 0.5, 0.1497], ["Br", "1b", 0, 0, 0.5]], "relaxed_in": "r²SCAN", "starting_structure": "a measured one from the Crystallography Open Database"}, "ground_state": {"method": "r²SCAN", "program": "our DFT code", "energy_above_hull_meV_per_atom": 0, "magnetic_order_without_4f_moments": "none"}, "notes_on_the_results": {"notes": ["VASP then ran DD-RSH-CAM on four of the defect's structures and on the perfect cell, with the atoms held. Those are the states that were stable in r²SCAN or might become so, with any other spin that lay lowest in PBEsol but that neither of the two could hold, and the hybrid hasn't tested any other charge. The valence-band top is the perfect cell's highest level, moved by r²SCAN's step from its k-point to the true top, and the gap of 2.8 eV is DD-RSH-CAM's by our DFT code. These values leave out spin–orbit coupling, which narrows the ground state's gap by 0.18 eV. The 4f electrons of Tb are held in the core, so any band edge, level or trapping that they would bring is left out. DD-RSH-CAM's share of exact exchange falls from 100% at short range to 19% at long range, which is the inverse of the crystal's electronic permittivity, and is half way between at 0.4 Å.", "As the Fermi level rises through the gap, the defect's charge goes from 0 to −1. (0/−1) lies 2.37 eV above the valence-band top and 0.47 eV below the conduction-band bottom. No positive state was found to be stable in the gap.", "Counting from the valence-band top, the study from r²SCAN's energies, in HSE06's gap of 2.3 eV, has (+1/0) at 0.40 eV; (0/−1) at 2.17 eV. That puts (+1/0) 1.87 eV and (0/−1) 0.11 eV below HSE06's conduction-band bottom.", "At a charge of −1, with four unpaired electrons and 97% of the atoms' spin on one Fe, it has 8 O at 2.34 Å, where Tb had 8 O at 2.39 Å. At a charge of 0, with five unpaired electrons and 90% of the atoms' spin on one Fe, it has 5 O at 2.05 to 2.12 Å, where Tb had 8 O at 2.39 Å (of which 3 O are now 2.59 to 3.14 Å away), and lies 0.5 Å off the site.", "In DD-RSH-CAM some of the charge is in a band at a charge of −3, so that state is left out.", "Where Fe has a partly filled d or f shell, its levels are less sure, since its structures and spins come from semilocal functionals, and a hybrid too can misplace such a shell. A real Tb ion may take a hole itself, and turn tetravalent, so a state or level that has holes on other atoms may not be real.", "The remaining notes are on the crystal's structure and ground state.", "The ground state's band edges weren't searched for again with spin–orbit coupling, so its gap with that may be too wide."]}, "run_times": {"this_property": ["Our DFT code, r²SCAN DFPT permittivity and Born charges with their ground state (8 atoms, 100 k-points, 400-point k-mesh for the field's response in a reduced basis, 1,176-point k-mesh for the sum of the electric susceptibility): 2.1 min on 4 vCPUs (AMD EPYC).", "Our DFT code, RPA@r²SCAN dielectric matrix at one q-point with its ground state (8 atoms, 4 k-points, 1,256 empty bands, 150 eV screening cutoff): 25 s on 16 vCPUs (Intel Xeon).", "Our DFT code, DD-RSH-CAM single point (8 atoms, 72 k-points): 39 s on 16 vCPUs (Intel Xeon).", "Our DFT code, DD-RSH-CAM's screened stand-in single point with band energies (8 atoms, 72 k-points, bands at 2 k-points): 68 s on 16 vCPUs (Intel Xeon).", "Our DFT code, r²SCAN single point, 2 runs (8 atoms): 11 s (72 k-points) and 13 s (256 k-points) on 4 vCPUs (Intel Xeon).", "Our DFT code, HSE06 single point with band energies (8 atoms, 72 k-points, bands at 2 k-points): 33 s on 16 vCPUs (Intel Xeon).", "Our DFT code, r²SCAN single point with band energies (8 atoms, 128 k-points, bands at 4 k-points): 14 s on 4 vCPUs (Intel Xeon).", "Our DFT code, r²SCAN DFPT Γ-point phonons, permittivity and Born charges with their ground state (8 atoms, 100 k-points, 400-point k-mesh for the field's response in a reduced basis, 1,176-point k-mesh for the sum of the electric susceptibility): 80 s on 16 vCPUs (AMD EPYC).", "pydefect, finite-size charge corrections, 31 runs: 1 to 3 s each on 4 vCPUs, summing to 63 s.", "Its runs, timed or not, include those on the perfect crystal, and the semilocal search for the defect's structures."]}}